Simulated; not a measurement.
{"formula": "Ba3ScZr2O9", "space_group": "P-3m1", "property": "magnetic ordering temperature, exchange couplings and magnons", "method": {"name": "r²SCAN linear response, with a classical Monte Carlo", "program": "The DFT code and UppASD 6.0.2"}, "notes": ["These values belong to the calculated collinear order, which may well not be the real one, and another order would have others.", "The spins are turned slightly, with all the electrons free to relax, and the energy is mapped on E = −Σ J e·e over pairs of unit vectors, so a positive J favours parallel spins.", "The Curie–Weiss temperature is much rougher than an ordering temperature, and can have the wrong sign where couplings compete.", "A coupling's neighbours are the number of such pairs that an atom of its first site has, on average.", "An element's sites are numbered as they come in the structure.", "The remaining notes are on the crystal's structure and ground state.", "r²SCAN can give a metal moments that are too large, or that the real one lacks, and can choose the wrong order."], "caution": "Some of these results are doubtful; see the notes after them.", "structure": {"cell": {"a": 5.938, "c": 7.279}, "sites": [["Ba", "1a", 0, 0, 0], ["Ba", "2d", "1/3", "2/3", 0.337], ["Sc", "1b", 0, 0, 0.5], ["Zr", "2d", "1/3", "2/3", 0.8305], ["O", "3e", 0.5, 0, 0], ["O", "6i", 0.1672, 0.8328, 0.6674]], "relaxed_in": "r²SCAN", "starting_structure": "a calculated one from the Alexandria database"}, "values": {"curie_temperature_K": 69, "mean_field_temperature_K": 97, "curie_weiss_temperature_K": 97, "model_keeps_the_order": true, "magnon_bandwidth_meV": 679, "spin_wave_stiffness_meV_Å2": 524, "exchange_stiffness_pJ_per_m": 0.93, "mean_spins_with_what_they_induce_μB": {"O1": 0.07, "O2": 0.13}, "chief_couplings": [{"pair": "O2–O2", "distance_Å": 2.96, "neighbours": 2, "J_meV": 3.6}, {"pair": "O2–O2", "distance_Å": 2.98, "neighbours": 4, "J_meV": 2.74}, {"pair": "O2–O2", "distance_Å": 4.21, "neighbours": 2, "J_meV": 1.96}, {"pair": "O2–O2", "distance_Å": 4.21, "neighbours": 1, "J_meV": 1.12}, {"pair": "O2–O2", "distance_Å": 5.14, "neighbours": 10, "J_meV": -0.88}, {"pair": "O2–O2", "distance_Å": 5.94, "neighbours": 6, "J_meV": 1.35}, {"pair": "O2–O2", "distance_Å": 5.94, "neighbours": 3, "J_meV": 0.11}, {"pair": "O1–O2", "distance_Å": 2.96, "neighbours": 4, "J_meV": 1.8}, {"pair": "O1–O2", "distance_Å": 4.2, "neighbours": 6, "J_meV": 1.06}, {"pair": "O1–O1", "distance_Å": 2.97, "neighbours": 4, "J_meV": 0.85}]}, "ground_state": {"method": "r²SCAN", "program": "dft", "energy_above_hull_meV_per_atom": 33, "magnetic_order": "ferromagnetic", "kind_of_order_is_decided_in_this_method": false}, "notes_on_the_results": {"notes": ["No d or f shell in it has a moment of over 0.25 μB, so the model takes the atoms with the largest moments for its spins. Such moments needn't act as rigid spins, so its temperatures may be far off.", "An oxide or a halide without a gap is often a false metal, whose couplings can be far from the real crystal's.", "In this calculation it is a metal.", "All of one atom's couplings add up to: O1 +15.4, O2 +27.8 meV. The model fades them out between 12 and 24 Å, and each sum is of the faded ones, though the chief couplings are given whole.", "In the model this order is stable against every small turn, so no spiral, canting or other order lies lower.", "Moments this small change their size as they turn, which the model leaves out, so the temperatures may be wrong by a factor of two or more. Couplings that oppose this order cancel 42% of those that favour it. The Monte Carlo's figure is sensitive to errors in that share.", "The magnons are from linear spin-wave theory without anisotropy. The higher magnons would be broadened by the electrons' spin flips. The model holds these small moments at a fixed size, so its magnons may be far off.", "The response is on a k-mesh of 525 points, with a smearing of 0.1 eV.", "A metal's distant couplings converge slowly. In our test on 142 metals of up to 16 atoms, by the force theorem, a k-mesh 1.5 times as fine, with the couplings faded out by 36 Å, changed the mean-field temperature by a median 1%. It changed those stiffnesses and magnon speeds that we would give as values by a median 3%, and one in ten by over 14%, and it reversed the order's stability against small turns in 9 of the metals.", "The remaining notes are on the crystal's structure and ground state.", "The magnetic order is undecided, since the lowest states are too close to rank with confidence.", "The ground state's Fermi level lies about 0.2 eV below a gap of about 3.9 eV, with 1 hole between them for every 15 atoms. The crystal's carriers and moments are those of holes in its anions' p bands. A functional without exact exchange spreads such holes too far, and so can a hybrid on the same symmetric structure. A real crystal would probably trap them, on single anions or in bonds between two, and not be a magnetic metal."]}, "run_times": {"this_property": ["r²SCAN single point (15 atoms, 100 k-points, spin-polarised, light settings): 16 s on 4 vCPUs (AMD EPYC).", "r²SCAN single point with exchange couplings (15 atoms, 525 k-points, spin-polarised): 15 min on 8 vCPUs (Intel Xeon).", "UppASD, classical Heisenberg Monte Carlo temperature scan with the model's ground state and spin waves (9 spins and 10,431 couplings per cell, supercells of some thousands of spins): 5.5 min on 4 vCPUs (AMD EPYC).", "Together these used 2.3 vCPU-hours."]}}